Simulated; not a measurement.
{"formula": "Ca2NBr", "space_group": "R-3m", "property": "refractive index and optical absorption", "method": {"name": "r²SCAN by independent particles, moved to HSE06's gap, without excitons, local fields, phonons or spin–orbit coupling", "program": "dft", "known_error": "In our tests on 54 crystals with direct gaps over 1.2 eV, it missed the refractive index measured below the gap by 3% on average, while Abbe numbers were about a quarter too high, and absorption near the edge was often only half the measured."}, "notes": ["The onsets share the error of HSE06's gap. In our tests on 150 semiconductors to which it gave 1 to 4 eV, HSE06 missed the measured gap by 0.3 eV on average, and was up to about 1 eV too narrow in ionic ones.", "Coordinates of k are in the reciprocal axes of the conventional cell.", "The remaining notes are on the crystal's structure and ground state.", "The gap in r²SCAN is typically 20 to 30% too narrow, by our tests."], "structure": {"cell": {"a": 3.701, "c": 20.581}, "sites": [["Ca", "6c", 0, 0, 0.2744], ["N", "3a", 0, 0, 0], ["Br", "3b", 0, 0, 0.5]], "relaxed_in": "r²SCAN", "starting_structure": "a calculated one from the Materials Project"}, "values": {"refractive_index_at_long_wavelengths": 2.09, "electronic_permittivity": 4.38, "refractive_index_at_589_nm": 2.18, "refractive_index_at_589_nm_by_polarisation": {"across c": 2.17, "along c": 2.2}, "birefringence_at_long_wavelengths": 0.03, "birefringence_at_589_nm": 0.03, "abbe_number": 17, "onset_of_direct_absorption_at_1_per_μm_eV": 3.57, "onset_above_band_gap_eV": 0.02, "onset_of_direct_absorption_at_10_per_μm_eV": 4.02, "direct_absorption_at_589_nm_per_μm": 0, "efficiency_of_an_ideal_solar_cell_0.5_μm_thick_by_direct_absorption_percent": 1.0}, "ground_state": {"method": "r²SCAN", "program": "dft", "energy_above_hull_meV_per_atom": 0, "magnetic_order": "none"}, "notes_on_the_results": {"notes": ["Every transition is moved up by 0.76 eV, which makes the least direct gap 3.56 eV, as in HSE06. That is also its band gap.", "The transition across r²SCAN's least direct gap, at the zone-boundary point k = (0, 0.5, 1), is weak: its Kane energy 2|p|²/m is 0.46 eV, as a mean over polarisations (0.69 across c and 0.00 along c). The first transition at that point whose mean Kane energy is 1 eV or more lies 3.00 eV higher.", "The polarisations' onsets lie close together: their spread, from where one reaches 1 per μm to where all do, is 0.07 eV.", "Up to 11 eV, the mean ε₂, smoothed, has peaks of 5.7 at 5.2 eV, 4.1 at 6.9 eV and 7.3 at 9.2 eV."]}, "run_times": {"this_property": ["HSE06 single point with band energies (4 atoms, 108 k-points, bands at 3 k-points): 12 s on 16 vCPUs (AMD EPYC).", "r²SCAN single point with independent-particle optics, 2 runs (4 atoms, 242 k-points): 4 s (1 k-point for the optics, 19 empty bands) and 60 s (27 empty bands) on 4 vCPUs (AMD EPYC).", "Together these used 7.5 vCPU-minutes."]}}